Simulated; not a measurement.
{"material": "amorphous La₀.₆Ga₀.₄O₁.₅ on Si", "family": "amorphous insulators on silicon, germanium and other cubic channels", "design": {"channel": "Si", "host": "La", "guest": "Ga", "share": 0.4, "nitrogen": 0}, "what": "one cell of amorphous La₀.₆Ga₀.₄O₁.₅", "formula": "Ga16La24O60", "method": "Quenched from the melt with the learned potential PET-MAD, which also gave the vibrations, and relaxed with its cell in r²SCAN (our DFT code). The gap with vibrations is from one snapshot, so its difference from the gap at rest is noisy. A gap is at Γ. It passes over one filled level for every 20 anions, and up to as many empty ones that are spread over fewer than ten atoms. The optical permittivity is from r²SCAN in VASP.", "check_against_measurements": {"summary": "This method failed its check, against internal photoemission from one group on 12 channels and photoemission from seven groups on silicon. Between channels, a change in the insulator's conduction edge over the channel's valence edge was 0.68 eV off (root mean square), where 0.5 was allowed and predicting no change gives 0.70. A change of insulator was 0.69 eV off for electrons, against 0.64, and 0.87 for holes, against 0.92. Without silica, both were about twice as far off as predicting no change. Against internal photoemission, the conduction edges of insulators other than silica lay 0.5 eV too low on silicon, on average, and 0.5 eV too high on germanium. Barriers for holes were 0.7 eV too high on average, and Al₂O₃'s and HfO₂'s on silicon 0.9 to 2.3 eV too high. Nine of the alloy channels weren't compared, SiGe among them. The channel's gap, which the barrier for electrons subtracts, is unchecked, as are the density, the permittivity and the bonds.", "properties": {}}, "caveats": ["By our own rule, a cell is partly crystallised if its cations' strongest Bragg peak is over half a perfect crystal's. Glassy ones have 0.15 to 0.4 of it, and some lie between.", "The hybrid's gaps of these glasses can miss those of real films by about 2 eV either way. Silica's is 9.9 eV against a measured 8.9 (Afanas'ev and Stesmans, 2000)."], "quench_ps": 14.1, "partly_crystallised": false, "density_g_cm3": 5.61, "optical_permittivity_zz": 3.801, "gap_ev": {"r2scan": 3.553, "hse06": 4.572, "dielectric_dependent_pbe0": 5.428, "dielectric_dependent_pbe0_with_vibrations": 5.007}, "cations": {"Ga": {"anions_around": 4.188, "median_bond_angstrom": 1.864}, "La": {"anions_around": 6.625, "median_bond_angstrom": 2.477}}, "largest_force_left_ev_angstrom": 0.035, "structure_from_learned_potential": {"lattice_angstrom": [[11.684, 0.0, 0.0], [0.0, 11.684, 0.0], [0.0, 0.0, 11.684]], "sites_fractional": [["Ga", 0.795, 0.0456, 0.0173], ["O", 0.0899, 0.4592, 0.4183], ["O", 0.9669, 0.7049, 0.8295], ["La", 0.7365, 0.866, 0.7241], ["Ga", 0.3372, 0.2331, 0.3483], ["La", 0.6739, 0.6082, 0.5216], ["La", 0.1267, 0.9114, 0.3928], ["La", 0.5734, 0.1185, 0.1879], ["O", 0.6764, 0.2953, 0.692], ["O", 0.0285, 0.6961, 0.4103], ["O", 0.2152, 0.2685, 0.2479], ["La", 0.2734, 0.0603, 0.6218], ["O", 0.3078, 0.3522, 0.4513], ["La", 0.8288, 0.3516, 0.1007], ["O", 0.0601, 0.9929, 0.5796], ["La", 0.6376, 0.8696, 0.3577], ["La", 0.0625, 0.5286, 0.9187], ["O", 0.6928, 0.2914, 0.2413], ["Ga", 0.2468, 0.4896, 0.4063], ["La", 0.5898, 0.8494, 0.0209], ["O", 0.0075, 0.4759, 0.0943], ["O", 0.6486, 0.7984, 0.5629], ["La", 0.4279, 0.7763, 0.601], ["O", 0.5173, 0.0394, 0.9999], ["La", 0.1037, 0.2452, 0.4493], ["Ga", 0.7742, 0.6703, 0.2043], ["O", 0.3413, 0.0343, 0.8278], ["O", 0.0805, 0.596, 0.6427], ["La", 0.9733, 0.8287, 0.9849], ["Ga", 0.3644, 0.0768, 0.9789], ["Ga", 0.237, 0.5791, 0.6536], ["O", 0.2728, 0.7023, 0.7474], ["La", 0.3478, 0.6542, 0.93], ["O", 0.2889, 0.448, 0.7108], ["Ga", 0.6079, 0.5338, 0.0376], ["Ga", 0.484, 0.982, 0.7772], ["O", 0.1591, 0.224, 0.6378], ["Ga", 0.9304, 0.0729, 0.6119], ["O", 0.3977, 0.7756, 0.0727], ["O", 0.6376, 0.4411, 0.908], ["Ga", 0.6218, 0.5687, 0.8071], ["O", 0.43, 0.2401, 0.7125], ["O", 0.2556, 0.4716, 0.9508], ["O", 0.9107, 0.7217, 0.1488], ["O", 0.2846, 0.1111, 0.4288], ["La", 0.4528, 0.3964, 0.5947], ["La", 0.6144, 0.1234, 0.5717], ["O", 0.5216, 0.8336, 0.8067], ["O", 0.5702, 0.6523, 0.9354], ["O", 0.914, 0.2029, 0.5131], ["O", 0.2736, 0.0175, 0.0931], ["O", 0.5571, 0.2815, 0.4696], ["La", 0.0924, 0.8143, 0.6889], ["O", 0.4972, 0.7407, 0.4183], ["O", 0.4615, 0.9815, 0.6151], ["La", 0.4411, 0.6528, 0.2614], ["Ga", 0.5825, 0.3555, 0.3334], ["O", 0.9153, 0.4703, 0.7985], ["O", 0.2698, 0.5349, 0.2579], ["O", 0.7378, 0.1914, 0.996], ["O", 0.7761, 0.9058, 0.9359], ["O", 0.4822, 0.935, 0.2275], ["O", 0.7888, 0.01, 0.5963], ["O", 0.9548, 0.0426, 0.0142], ["O", 0.899, 0.9105, 0.3793], ["O", 0.621, 0.0588, 0.7726], ["La", 0.5847, 0.2343, 0.8632], ["O", 0.6341, 0.7419, 0.1876], ["Ga", 0.3397, 0.8927, 0.1681], ["Ga", 0.0119, 0.5655, 0.5024], ["O", 0.0605, 0.0797, 0.3224], ["Ga", 0.8917, 0.774, 0.4481], ["O", 0.4688, 0.517, 0.1047], ["Ga", 0.0222, 0.0886, 0.8703], ["O", 0.8731, 0.5207, 0.5651], ["O", 0.5285, 0.5698, 0.6791], ["O", 0.3811, 0.2363, 0.979], ["La", 0.0858, 0.6273, 0.2047], ["O", 0.9325, 0.2296, 0.1996], ["O", 0.7388, 0.0055, 0.1608], ["La", 0.8499, 0.1001, 0.3291], ["O", 0.0693, 0.9422, 0.8355], ["O", 0.7794, 0.69, 0.3669], ["O", 0.4548, 0.2788, 0.2545], ["O", 0.9265, 0.1424, 0.7579], ["La", 0.1004, 0.1472, 0.1364], ["O", 0.7402, 0.642, 0.7369], ["O", 0.6496, 0.0645, 0.3762], ["Ga", 0.8954, 0.611, 0.7153], ["O", 0.5601, 0.5051, 0.3756], ["O", 0.1339, 0.69, 0.0196], ["La", 0.862, 0.3258, 0.6802], ["O", 0.1143, 0.2007, 0.9306], ["O", 0.3066, 0.5914, 0.5113], ["O", 0.2471, 0.8657, 0.5583], ["La", 0.3247, 0.3814, 0.114], ["O", 0.2357, 0.813, 0.2552], ["O", 0.8986, 0.7575, 0.607], ["La", 0.2556, 0.2875, 0.811], ["O", 0.7348, 0.5341, 0.1302]]}, "structure_after_r2scan": {"lattice_angstrom": [[11.633, -0.028, -0.113], [-0.028, 11.861, -0.108], [-0.113, -0.108, 11.605]], "sites_fractional": [["Ga", 0.7927, 0.0509, 0.0152], ["O", 0.0904, 0.462, 0.4134], ["O", 0.9648, 0.7059, 0.8305], ["La", 0.7432, 0.8659, 0.7225], ["Ga", 0.3578, 0.2396, 0.3616], ["La", 0.6776, 0.6089, 0.5223], ["La", 0.1301, 0.9114, 0.393], ["La", 0.5665, 0.1078, 0.2], ["O", 0.6661, 0.2962, 0.6731], ["O", 0.0323, 0.695, 0.4127], ["O", 0.2281, 0.2677, 0.2515], ["La", 0.2765, 0.0663, 0.6203], ["O", 0.3109, 0.3637, 0.4537], ["La", 0.8258, 0.3464, 0.1226], ["O", 0.0647, 0.9936, 0.5814], ["La", 0.6414, 0.8608, 0.3586], ["La", 0.0473, 0.529, 0.9276], ["O", 0.7047, 0.27, 0.2683], ["Ga", 0.2485, 0.4957, 0.4064], ["La", 0.5892, 0.8515, 0.0129], ["O", 0.9948, 0.4749, 0.1043], ["O", 0.647, 0.8065, 0.5588], ["La", 0.4295, 0.7746, 0.5967], ["O", 0.5152, 0.042, 0.0056], ["La", 0.1104, 0.2493, 0.4403], ["Ga", 0.7684, 0.6669, 0.1984], ["O", 0.3441, 0.0285, 0.826], ["O", 0.0819, 0.5944, 0.6472], ["La", 0.9721, 0.8302, 0.9862], ["Ga", 0.3638, 0.0841, 0.9747], ["Ga", 0.2408, 0.5801, 0.6563], ["O", 0.275, 0.7063, 0.749], ["La", 0.338, 0.6458, 0.9303], ["O", 0.3063, 0.4587, 0.7172], ["Ga", 0.5987, 0.537, 0.0341], ["Ga", 0.488, 0.9819, 0.776], ["O", 0.1619, 0.2304, 0.6334], ["Ga", 0.9382, 0.0777, 0.6139], ["O", 0.3901, 0.7877, 0.058], ["O", 0.6217, 0.4453, 0.9001], ["Ga", 0.6187, 0.5756, 0.8031], ["O", 0.4253, 0.238, 0.7169], ["O", 0.2394, 0.4666, 0.9519], ["O", 0.9031, 0.7176, 0.1403], ["O", 0.2822, 0.1205, 0.4306], ["La", 0.4633, 0.3913, 0.5993], ["La", 0.6159, 0.1132, 0.5721], ["O", 0.5358, 0.8383, 0.8014], ["O", 0.5695, 0.6562, 0.9336], ["O", 0.9189, 0.2002, 0.51], ["O", 0.2742, 0.026, 0.0903], ["O", 0.5065, 0.2366, 0.4504], ["La", 0.0966, 0.8156, 0.6888], ["O", 0.5035, 0.7183, 0.4128], ["O", 0.4638, 0.9806, 0.6131], ["La", 0.4198, 0.6787, 0.2463], ["Ga", 0.5861, 0.3319, 0.347], ["O", 0.9132, 0.4695, 0.7906], ["O", 0.2681, 0.5403, 0.2575], ["O", 0.7411, 0.1975, 0.9967], ["O", 0.7759, 0.9102, 0.9343], ["O", 0.4768, 0.9263, 0.234], ["O", 0.7961, 0.0126, 0.6028], ["O", 0.9537, 0.0489, 0.0164], ["O", 0.9014, 0.905, 0.3772], ["O", 0.6217, 0.065, 0.7761], ["La", 0.5816, 0.237, 0.8643], ["O", 0.6308, 0.7414, 0.1795], ["Ga", 0.3351, 0.9008, 0.1582], ["Ga", 0.0152, 0.5648, 0.5028], ["O", 0.0646, 0.0708, 0.3147], ["Ga", 0.8951, 0.7715, 0.4455], ["O", 0.456, 0.5327, 0.0976], ["Ga", 0.0222, 0.0895, 0.8724], ["O", 0.8749, 0.5213, 0.5612], ["O", 0.5286, 0.5757, 0.6709], ["O", 0.3839, 0.2406, 0.9749], ["La", 0.077, 0.6246, 0.21], ["O", 0.9446, 0.2368, 0.2158], ["O", 0.736, 0.0109, 0.1573], ["La", 0.8544, 0.0945, 0.3284], ["O", 0.0564, 0.9413, 0.8344], ["O", 0.7814, 0.6868, 0.3621], ["O", 0.4627, 0.2884, 0.2425], ["O", 0.9344, 0.1546, 0.7578], ["La", 0.1064, 0.1506, 0.1381], ["O", 0.7419, 0.6429, 0.7353], ["O", 0.6558, 0.0518, 0.3796], ["Ga", 0.8975, 0.6108, 0.7123], ["O", 0.5845, 0.4613, 0.4289], ["O", 0.1295, 0.6865, 0.0261], ["La", 0.857, 0.327, 0.6691], ["O", 0.127, 0.1918, 0.9316], ["O", 0.299, 0.6028, 0.5119], ["O", 0.2492, 0.8667, 0.559], ["La", 0.325, 0.3828, 0.1174], ["O", 0.2411, 0.8155, 0.2503], ["O", 0.8998, 0.7555, 0.605], ["La", 0.2528, 0.2969, 0.8087], ["O", 0.7226, 0.527, 0.1345]]}, "run_times": ["r²SCAN and HSE06 on the channel's crystal in our DFT code (8 atoms): 26 s on 16 vCPUs (Intel Xeon).", "melt, quench and vibrations of the glass with PET-MAD, 6 runs (100 atoms): 925 to 2,149 s each on 4 vCPUs (AMD EPYC, Intel Xeon).", "r²SCAN relaxation of the glass in our DFT code, 6 runs (100 atoms): 144 to 600 s each on 16 vCPUs (AMD EPYC).", "levels of the glass in our DFT code, once with HSE06 and twice with dielectric-dependent PBE0, 6 runs (100 atoms): 343 to 1,923 s each on 16 vCPUs (AMD EPYC, Intel Xeon).", "melt and quench of the insulator on the channel with PET-MAD, 10 runs (214 atoms): 985 to 3,556 s each on 16 vCPUs (AMD EPYC).", "r²SCAN relaxation of the stack in our DFT code, 10 runs (214 atoms): 149 to 768 s each on 16 vCPUs (AMD EPYC, Intel Xeon)."]}